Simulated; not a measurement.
{"formula": "Ba2PtAu", "space_group": "Fm-3m", "property": "optical response and colour of a metal", "method": {"name": "r²SCAN", "program": "dft", "known_error": "In our tests on 21 metals, its reflectance near 633 nm missed the measured one by 4 percentage points in the median, but by 19 to 28 in copper, TiN and AuAl₂, and in an earlier test by 38 in VN."}, "notes": ["The spectrum is that of independent particles, without local fields or spin–orbit coupling. The free electrons' damping isn't calculated, but taken as 0.1 eV. The transitions between bands are smeared by 0.1 eV, and their lifetimes, which would smooth peaks and dips, are left out.", "A reflectance is a flat surface's at normal incidence, and the colour is that of its mirror reflection in daylight. They and ε are means over polarisations. The film is free-standing and has that mean ε, and the sunlight is AM1.5G. The sphere is far smaller than the wavelength, and a value for a range is a mean over photon energy.", "r²SCAN puts the filled d bands of Au too high, so any transitions from them begin too low, in a true metal by some tenths of an eV.", "The lowest plasmon is taken as the first energy at which ε₁ rises through zero with an ε₂ under 2, or under 5 if that zero is sharp. The strongest peak of energy loss can lie far higher. Over 8 eV ε₁ often grazes zero, so the plasmon can be many eV wide, and another zero could have counted. Its energy hasn't been tested against measurement."], "caution": "The crystal's structure or ground state is in some doubt; see the notes after the results.", "values": {"unscreened_plasma_energy_of_free_electrons_eV": 4.72, "lowest_plasmon_eV": 9.0, "interband_onset_eV": 0.85, "reflectance_percent": {"450 nm": 46, "550 nm": 44, "633 nm": 32, "650 nm": 31}, "permittivity_at_633_nm": {"ε1": 9.9, "ε2": 6.6}, "interband_ε2": {"0.5 eV": 0.08, "0.75 eV": 0.26, "1 eV": 2.9, "1.25 eV": 3.5, "1.5 eV": 3.8, "2 eV": 6.9, "3 eV": 12, "5 eV": 7.0}, "colour_CIELAB": {"L*": 71, "a*": -7, "b*": -5, "C*": 9}, "sunlight_absorbed_by_an_opaque_piece_percent": 55, "daylight_through_a_10_nm_film_percent": 32, "absorption_of_a_small_sphere_in_water_um2_per_um3": {"400 to 700 nm": 14, "700 to 1350 nm": 15}, "mean_interband_ε2_from_800_to_2500_nm": 2.2}, "structure": {"cell": {"a": 7.795}, "sites": [["Ba", "8c", 0.25, 0.25, 0.25], ["Pt", "4a", 0, 0, 0], ["Au", "4b", 0.5, 0.5, 0.5]], "relaxed_in": "r²SCAN", "starting_structure": "a calculated one from the Alexandria database"}, "ground_state": {"method": "r²SCAN", "program": "dft", "energy_above_hull_meV_per_atom": 43, "magnetic_order": "none"}, "notes_on_the_results": {"notes": ["The mean ε₁ first rises through zero at 1.32 eV, but with an ε₂ of 4.6 that is too damped to count as a plasmon. With such a loss a zero counts only if its width is under a fifth of its energy, and this one's width is 0.47 eV. The lowest zero that is sharp, or has little loss, is the plasmon at 9.00 eV.", "Up to 8 eV, the mean ε₂ of the transitions between bands has local peaks of 15 at 2.4 eV and 7.0 at 5.0 eV. It first reaches 1 at 0.85 eV. A clear window, in which it stays under 1 just above the plasmon, is looked for only where the plasmon lies under 5 eV.", "Between 0.5 and 5 eV, a small sphere of it in water absorbs with its most prominent peak at 1.19 eV, where its cross-section for each volume is 26 μm² per μm³ and ε is −2.8 + 4.8i. By 5 eV that cross-section has risen further, to 56. The sphere's plasmon needs ε₁ near −3.5 and a small ε₂.", "The remaining notes are on the crystal's structure and ground state.", "Another structure of this formula, one from the Materials Project in space group Pmc2_1, lies 34 meV per atom below the crystal."]}, "run_times": {"this_property": ["r²SCAN single point with independent-particle optics (4 atoms, 8×8×8 k-mesh, 79 bands, k·p interpolation between the k-points): 28 s on 4 vCPUs (Intel Xeon)."]}}